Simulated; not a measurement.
{"formula": "CaH2P2O7", "space_group": "C2/c", "property": "point defect", "of": {"defect": "interstitial O"}, "method": {"name": "r²SCAN supercell at one k-point, searched from several starting structures in PBEsol, relaxed in VASP, given its energies by single points in our DFT code, corrected for its size, and set against HSE06's band edges", "program": "VASP 6.6.1 for the supercells' structures, with our DFT code for their energies, our DFT code for the band edges and the permittivity, and pydefect 0.10.1 for the correction", "known_error": "This sort of defect wasn't checked systematically, but donors' levels deeper than 0.1 eV were 0.4 eV from measured ones on average, and anion vacancies' 0.6 eV; formation energies were 0.5 eV off for Schottky and Frenkel pairs, nearly all in halides, and a like calculation of neutral oxygen vacancies was 0.8 eV off. All those tests but the oxygen vacancies' had VASP's energies for the supercells, and not our DFT code's. The cells weren't relaxed again in our DFT code, which would usually change the energies only slightly. A capture's relaxation and emission peak are more sensitive to that."}, "notes": ["Charges from +2 to −2 were calculated, in a supercell of 96 atoms whose images lie 10.9 Å apart. There, at one mean-value k-point, away from Γ, VASP relaxed 16 defect structures with PBEsol, and then, with r²SCAN, the best at each charge that the defect held. A relaxation stops, often at its first step in the second functional, once it is predicted to gain under 4 meV more in the first or 8 meV in the second, and that gain is counted. One that runs out of steps may have up to 50 meV left. The size correction (after Kumagai and Oba) uses a static permittivity of 5.0 to 7.0 by axis.", "The remaining notes are on the crystal's structure and ground state.", "The gap in r²SCAN is typically 20 to 30% too narrow, by our tests."], "caution": "Some of these results are doubtful; see the notes after them.", "structure": {"cell": {"a": 7.355, "b": 8.094, "c": 9.81, "beta": 100.97}, "sites": [["Ca", "4a", 0, 0, 0], ["H", "8f", 0.2138, 0.293, 0.1509], ["P", "8f", 0.1643, 0.3849, 0.6907], ["O", "4e", 0, 0.5252, 0.25], ["O", "8f", 0.0918, 0.24, 0.6049], ["O", "8f", 0.1949, 0.1728, 0.174], ["O", "8f", 0.2433, 0.0206, 0.8755]], "relaxed_in": "r²SCAN", "starting_structure": "a calculated one from the Materials Project"}, "values": {"host_band_gap_eV": 7.7, "stable_charges": [2, 1, 0, -1, -2], "transition_levels": [{"charges": "+2/+1", "above_valence_band_eV": 0.45, "below_conduction_band_eV": 7.25}, {"charges": "+1/0", "above_valence_band_eV": 2.2, "below_conduction_band_eV": 5.5}, {"charges": "0/-1", "above_valence_band_eV": 2.93, "below_conduction_band_eV": 4.77}, {"charges": "-1/-2", "above_valence_band_eV": 3.01, "below_conduction_band_eV": 4.69}], "formation_energy_with_fermi_level_at_valence_band_top_eV": {"+2": 0.83, "+1": 1.28, "0": 3.48, "-1": 6.4, "-2": 9.41}, "formation_energy_with_fermi_level_in_mid_gap_eV": null, "growth_for_these_energies": {"favours_the_defect": "most", "chemical_potentials_from_elements_at_0_K_eV": {"O": -1.1}, "in_equilibrium_with": ["O₂ gas at 1000 K and 1 bar"]}, "opposite_growth": {"chemical_potentials_from_elements_at_0_K_eV": {"O": -2.03}, "in_equilibrium_with": ["H₂ gas at 1000 K and 1 bar", "solid CaP₂O₆"], "adds_to_formation_energy_eV": 0.93}, "unpaired_electrons": {"+2": 0, "+1": 1, "0": 0, "-1": 1, "-2": 0}}, "ground_state": {"method": "r²SCAN", "program": "our DFT code", "energy_above_hull_meV_per_atom": 0, "magnetic_order": "none"}, "notes_on_the_results": {"notes": ["Aligned by the mean electrostatic potential, HSE06's valence-band top lies 0.83 eV below r²SCAN's, and its conduction-band bottom 0.35 eV above r²SCAN's, whose gap is 6.52 eV with the supercell's settings. Unless it is said below, a deep level stays put while those edges move, so its depth changes by that edge's shift.", "The formation energies and levels are from single points in our DFT code with r²SCAN, at the same k-point, on the structures that VASP relaxed: the perfect cell's and the defect's at charges of +2, +1, 0, −1 and −2. The elements' energies are our DFT code's too, as the chemical potentials are. The structures, the spins, the orbitals that decide which states count and the relaxation that follows a capture are VASP's. So are r²SCAN's own gap and band edges above, and the energy by which the perfect crystal traps a carrier, which therefore compares only roughly with the energies here.", "At a charge of −2, it has 1 P at 1.49 Å, and one H atom has moved 0.9 Å towards it. At a charge of −1, with one unpaired electron and 93% of the atoms' spin on two O, it has 1 P at 1.62 Å. At a charge of 0, it has 1 O at 1.55 Å and 1 P at 1.76 Å. At a charge of +1, with one unpaired electron and 68% of the atoms' spin on one O, it has 1 O at 1.36 Å. At a charge of +2, it has 2 O at 1.44 to 1.48 Å.", "From its element at 0 K, whatever else that would form, it costs 1.10 eV less.", "H₂ and O₂ are taken as no richer than at 1000 K and 1 bar, and all else is at 0 K. With the Fermi level less than 3.00 eV below the conduction-band bottom its energy is below zero, so it would form until it had pushed the Fermi level back.", "The level (+2/+1) lies inside r²SCAN's own valence band, and would leave the gap if it moved with that edge to HSE06's. By this method, the last hole at a charge of +2 is bound hardly more deeply, if at all, than one that traps itself in the perfect crystal, which gains 1.43 eV with its self-interaction avoided. So it may belong or pass to the host, and that charge may not be stable. The charge −1 is stable by only 0.04 eV, which is within this method's error, so it may not be stable at all. Each charge's spin was chosen at a k-point that splits degenerate levels, and in PBEsol unless another came close there, so a higher one may be the true one. Only its likeliest places were calculated, so a lower one may have been missed. Only the nearest neighbours are listed, so longer bonds may be left out. HSE06 often makes so wide a gap too narrow, by a few tenths of an eV or, in the widest, by over 2 eV, so levels may lie further from one edge or both than is given, and one just inside the true gap may be missed. The edges' error also passes into the formation energies of charged states, and of those with a shallow or localised carrier.", "At one or more charges, the potentials at the distant atoms, on which the correction for the supercell's size is aligned, disagree among themselves. So that correction is unusually uncertain there, and the values that it's likeliest to spoil aren't given."]}, "run_times": {"this_property": ["Our DFT code, r²SCAN single point (24 atoms, 30 k-points): 14 s on 4 vCPUs (AMD EPYC).", "Our DFT code, HSE06 single point with band energies (24 atoms, 18 k-points, bands at 1 k-point): 42 s on 16 vCPUs (AMD EPYC).", "Our DFT code, r²SCAN single point with band energies (24 atoms, 75 k-points, bands at 4 k-points): 4 s on 16 vCPUs (AMD EPYC).", "Our DFT code, r²SCAN DFPT Γ-point phonons, permittivity and Born charges with their ground state (24 atoms, 30 k-points, further k-points of its own for the field's response): 35 s on 16 vCPUs (AMD EPYC).", "pydefect, finite-size charge corrections, 17 runs: 2 to 3 s each on 4 vCPUs, summing to 40 s.", "Our DFT code, r²SCAN single point, 6 runs (1 k-point): from 38 s (96 atoms) to 2.1 min (97 atoms, spin-polarised, charged cell) on 4 vCPUs (Intel Xeon), summing to 8.2 min.", "Its runs, timed or not, include those on the perfect crystal, and any on an element, but not those behind its hull of competing phases."]}}